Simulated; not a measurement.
{"formula": "Na2ThPuSe4", "space_group": "P2/m", "property": "band gap", "method": {"name": "HSE06, without phonons or spin–orbit coupling", "program": "dft", "known_error": "In our tests HSE06 left no gap in two magnets that are measured to have one of about 1 eV or more."}, "notes": ["The calculation keeps the crystal's symmetry, so it could miss a gap that needs orbitals or charges to order, or atoms to pair.", "The remaining notes are on the crystal's structure and ground state.", "A partly filled 5f shell has several states in r²SCAN, and a calculation can end in one that is up to 0.1 eV per atom above the lowest, with another gap and another ranking of the magnetic orders. In our tests, r²SCAN's volumes for metals with moments on plutonium ran from 6% too small to 10% too large.", "The ground state's moments on plutonium are the spins alone, without the orbital moments that spin–orbit coupling brings. The real moments on plutonium, and their order, may be quite different, and in many such metals they vanish.", "DFT can miss strong correlation in the 5f bands of plutonium, so the real states at the Fermi level may be quite different.", "r²SCAN+rVV10 can give a metal moments that are too large, or that the real one lacks, and can choose the wrong order."], "caution": "The crystal's structure or ground state is in some doubt; see the notes after the results.", "values": {"band_gap_eV": 0.0}, "structure": {"cell": {"a": 7.331, "b": 4.223, "c": 7.294, "beta": 109.27}, "sites": [["Na", "1a", 0, 0, 0], ["Na", "1e", 0.5, 0.5, 0], ["Th", "1f", 0, 0.5, 0.5], ["Pu", "1g", 0.5, 0, 0.5], ["Se", "2m", 0.2436, 0, 0.7428], ["Se", "2n", 0.2471, 0.5, 0.2597]], "relaxed_in": "r²SCAN+rVV10", "starting_structure": "a calculated one from the Alexandria database"}, "ground_state": {"method": "r²SCAN+rVV10", "program": "dft", "energy_above_hull_meV_per_atom": 37, "band_gap_eV": 0.0, "band_gap_with_spin_orbit_eV": 0.0, "magnetic_order": "antiferromagnetic", "kind_of_order_is_decided_in_this_method": false}, "notes_on_the_results": {"notes": ["The valence and conduction bands overlap, by at least 0.27 eV.", "The remaining notes are on the crystal's structure and ground state.", "The magnetic order is undecided, since the lowest states are too close to rank with confidence.", "Spin–orbit coupling takes the ground state's density of states at the Fermi level from 0.29 to 0.59 per eV per atom. So large a change may come from a sharp peak, and is then unreliable."]}, "run_times": {"this_property": ["HSE06 single point with band energies, 4 runs (16 atoms, 40 k-points, bands at 10 k-points, spin-polarised): 37 to 70 min each on 32 vCPUs (Intel Xeon), summing to 3.5 h.", "PBEsol+U single point, 3 runs (16 atoms, 6 k-points, spin-polarised): 13 to 32 s each on 4 vCPUs, summing to 68 s.", "PBEsol+U search for the lowest filling of the orbitals (16 atoms, 6 k-points, spin-polarised, light settings): 90 s on 4 vCPUs (Intel Xeon).", "Together these used 112 vCPU-hours."]}}